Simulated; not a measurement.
{"formula": "C4H14MnN8O6", "space_group": "P-1", "property": "electric field gradients and quadrupole couplings", "method": {"name": "r²SCAN+rVV10", "program": "dft", "known_error": "In our tests on 74 crystals, none a known magnet or with a U, 83 quadrupole couplings lay typically 10% from the measured ones, but small ones can be far off, and in four salts with nearly degenerate d orbitals Fe's Mössbauer splittings were mostly 1.6 to 3 times too large."}, "notes": ["The gradients are for atoms at rest. Vzz is the tensor's principal value of largest size. A coupling is the size of eQVzz/h, for the isotope's tabulated quadrupole moment Q (Stone, IAEA, INDC(NDS)-0833, 2021). A site's number counts its element's sites in the structure's order.", "The gradients are those of the magnetic state, whose order, uneven filling of the orbitals or slight distortion can give a site a gradient or an asymmetry that the structure's symmetry forbids. Where it makes a site's atoms differ, the largest is given. An NQR line leaves out the hyperfine field of that order, which would split it.", "Our tests had no ²H, and no ¹⁴N in a molecule. Where water or a CH₃, NH₃ or NH₄ group turns, a measured coupling is an average, and can be far smaller.", "The remaining notes are on the crystal's structure and ground state.", "Without a U, the gap in r²SCAN+rVV10 of a compound with moments on an open d shell can be several times too narrow.", "r²SCAN+rVV10 can choose the wrong magnetic order, or give one to a crystal that really has none."], "caution": "Some of these results are doubtful; see the notes after them.", "values": {"sites": {"Mn": {"Vzz_1e21_V_per_m2": 3.93, "asymmetry": 0.88, "Vzz_axis": "at 89° to its shortest bond (to O)", "isotope": "55Mn", "quadrupole_coupling_size_MHz": 31.3, "highest_NQR_line_MHz": 8.45}, "C1": {"Vzz_1e21_V_per_m2": -2.31, "asymmetry": 0.65}, "C2": {"Vzz_1e21_V_per_m2": 0.3, "asymmetry": 0.22}, "O1": {"Vzz_1e21_V_per_m2": -12.9, "asymmetry": 0.66, "isotope": "17O", "quadrupole_coupling_size_MHz": 7.96, "highest_NQR_line_MHz": 2.23}, "O2": {"Vzz_1e21_V_per_m2": -12.6, "asymmetry": 0.84, "isotope": "17O", "quadrupole_coupling_size_MHz": 7.78, "highest_NQR_line_MHz": 2.11}, "O3": {"Vzz_1e21_V_per_m2": -12.0, "asymmetry": 0.81, "isotope": "17O", "quadrupole_coupling_size_MHz": 7.43, "highest_NQR_line_MHz": 2.03}, "N1": {"Vzz_1e21_V_per_m2": -5.58, "asymmetry": 0.33, "isotope": "14N", "quadrupole_coupling_size_MHz": 2.76, "highest_NQR_line_MHz": 2.3}, "N2": {"Vzz_1e21_V_per_m2": -8.16, "asymmetry": 0.5, "isotope": "14N", "quadrupole_coupling_size_MHz": 4.03, "highest_NQR_line_MHz": 3.52}, "N3": {"Vzz_1e21_V_per_m2": -7.55, "asymmetry": 0.64, "isotope": "14N", "quadrupole_coupling_size_MHz": 3.73, "highest_NQR_line_MHz": 3.4}, "N4": {"Vzz_1e21_V_per_m2": -9.83, "asymmetry": 0.09, "isotope": "14N", "quadrupole_coupling_size_MHz": 4.86, "highest_NQR_line_MHz": 3.75}, "H1": {"Vzz_1e21_V_per_m2": 2.8, "asymmetry": 0.13, "isotope": "2H", "quadrupole_coupling_size_MHz": 0.193, "highest_NQR_line_MHz": 0.151}, "H2": {"Vzz_1e21_V_per_m2": 3.05, "asymmetry": 0.14, "isotope": "2H", "quadrupole_coupling_size_MHz": 0.211, "highest_NQR_line_MHz": 0.166}, "H3": {"Vzz_1e21_V_per_m2": 2.73, "asymmetry": 0.1, "isotope": "2H", "quadrupole_coupling_size_MHz": 0.189, "highest_NQR_line_MHz": 0.146}, "H4": {"Vzz_1e21_V_per_m2": 2.51, "asymmetry": 0.14, "isotope": "2H", "quadrupole_coupling_size_MHz": 0.174, "highest_NQR_line_MHz": 0.136}, "H5": {"Vzz_1e21_V_per_m2": 3.52, "asymmetry": 0.13, "isotope": "2H", "quadrupole_coupling_size_MHz": 0.243, "highest_NQR_line_MHz": 0.19}, "H6": {"Vzz_1e21_V_per_m2": 3.63, "asymmetry": 0.11, "isotope": "2H", "quadrupole_coupling_size_MHz": 0.251, "highest_NQR_line_MHz": 0.195}, "H7": {"Vzz_1e21_V_per_m2": 3.14, "asymmetry": 0.12, "isotope": "2H", "quadrupole_coupling_size_MHz": 0.217, "highest_NQR_line_MHz": 0.169}}}, "structure": {"cell": {"a": 6.214, "b": 7.186, "c": 7.881, "alpha": 71.02, "beta": 74.94, "gamma": 69.89}, "sites": [["Mn", "1a", 0, 0, 0], ["C", "2i", 0.1387, 0.7059, 0.3706], ["C", "2i", 0.208, 0.1317, 0.555], ["O", "2i", 0.1432, 0.1863, 0.069], ["O", "2i", 0.3572, 0.7915, 0.9362], ["O", "2i", 0.3315, 0.4672, 0.8327], ["N", "2i", 0.0473, 0.1672, 0.7042], ["N", "2i", 0.0989, 0.6667, 0.5517], ["N", "2i", 0.1232, 0.2295, 0.3997], ["N", "2i", 0.4294, 0.0067, 0.5737], ["H", "2i", 0.1466, 0.1966, 0.1912], ["H", "2i", 0.1893, 0.304, 0.9783], ["H", "2i", 0.3049, 0.6398, 0.2959], ["H", "2i", 0.2541, 0.5312, 0.7219], ["H", "2i", 0.3211, 0.5833, 0.8764], ["H", "2i", 0.4703, 0.7364, 0.0187], ["H", "2i", 0.4307, 0.8609, 0.8162]], "relaxed_in": "r²SCAN+rVV10", "starting_structure": "a measured one from the Crystallography Open Database"}, "ground_state": {"method": "r²SCAN+rVV10", "program": "dft", "energy_above_hull_meV_per_atom": 185, "magnetic_order": "ferromagnetic", "kind_of_order_is_decided_in_this_method": false}, "notes_on_the_results": {"notes": ["By Löwdin's projections, Mn's d orbitals hold 5.21 electrons, and dxy + dx²−y² − (dxz + dyz)/2 − dz² is +0.01, with z along the axis of Vzz. These counts move charge from anions to cations, so they compare only between sites with like neighbours, and to about 0.03 electron. A positive imbalance makes Vzz more positive, but uneven p orbitals, which aren't counted, often outweigh it.", "Where the asymmetry is near 1, Vzz's sign and axis say little.", "The remaining notes are on the crystal's structure and ground state.", "The magnetic order is undecided, since the lowest states are too close to rank with confidence.", "The gap depends on the order: in r²SCAN+rVV10 and on the same k-points, another state, with opposed spins and no net moment, has a gap that is 0.08 eV wider."]}, "run_times": {"this_property": ["r²SCAN+rVV10 single point with electric field gradients (33 atoms, 144 k-points, spin-polarised): 77 s on 16 vCPUs (AMD EPYC).", "r²SCAN+rVV10 single point (33 atoms, 144 k-points, spin-polarised): 56 s on 16 vCPUs (AMD EPYC).", "Together these used 35 vCPU-minutes."]}}